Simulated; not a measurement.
{"formula": "TiVO4", "space_group": "Cm", "property": "magnetic ordering temperature, exchange couplings and magnons", "method": {"name": "r²SCAN+U (U = 1.4 eV on Ti and 1 eV on V) fit to collinear orders' energies, with a classical Monte Carlo", "program": "The DFT code and UppASD 6.0.2", "known_error": "On oxides and fluorides with a U it was mostly too low, and came within a quarter of the measured ordering temperature for 7 of 9 in our first test but only 1 of 11 in a second, where it gave 0.1 to 2 times the measured one, and it was far too high for a ferromagnetic iodide."}, "notes": ["The couplings are from the energies of collinear orders, with the relaxed crystal held. 18 runs were made, in cells of up to 24 atoms. The k-meshes have 80 to 160 points.", "The Curie–Weiss temperature is much rougher than an ordering temperature, and can have the wrong sign where couplings compete.", "A coupling's neighbours are the number of such pairs that an atom of its first site has, on average.", "With the same couplings, quantum spins S would have mean-field and Curie–Weiss temperatures (S + 1)/S times as large as these classical ones.", "With a U the couplings and magnons may still be too strong. Classical spins order too low, which can hide that in the temperature.", "The remaining notes are on the crystal's structure and ground state.", "r²SCAN+U can choose the wrong magnetic order, or give one to a crystal that really has none.", "A U can give moments to a compound with one d electron that really has none, as it does the metal SrVO₃, and VO₂, whose ions really pair."], "structure": {"cell": {"a": 10.226, "b": 3.829, "c": 3.694, "beta": 110.49}, "sites": [["Ti", "2a", 0, 0, 0], ["V", "2a", 0.263, 0, 0.7097], ["O", "2a", 0.0526, 0, 0.5463], ["O", "2a", 0.223, 0, 0.214], ["O", "2a", 0.4612, 0, 0.9515], ["O", "2a", 0.8012, 0, 0.7953]], "relaxed_in": "r²SCAN+U (U = 1.4 eV on Ti and 1 eV on V)", "starting_structure": "a calculated one from the Materials Project"}, "values": {"curie_temperature_K": 32, "mean_field_temperature_K": 43, "curie_weiss_temperature_K": 43, "model_keeps_the_order": true, "magnon_bandwidth_meV": 33, "spin_wave_stiffness_meV_Å2": 67, "exchange_stiffness_pJ_per_m": 0.4, "mean_spins_with_what_they_induce_μB": {"V": 1.0}, "chief_couplings": [{"pair": "V–V", "distance_Å": 3.69, "neighbours": 2, "J_meV": 2.38}, {"pair": "V–V", "distance_Å": 3.83, "neighbours": 2, "J_meV": 1.27}, {"pair": "V–V", "distance_Å": 5.32, "neighbours": 4, "J_meV": 0.43}, {"pair": "V–V", "distance_Å": 5.46, "neighbours": 4, "J_meV": 0.21}, {"pair": "V–V", "distance_Å": 5.5, "neighbours": 4, "J_meV": 0.28}]}, "ground_state": {"method": "r²SCAN+U", "program": "dft", "energy_above_hull_meV_per_atom": 25, "magnetic_order": "ferromagnetic"}, "notes_on_the_results": {"notes": ["They are fitted to E = −Σ J e·e over pairs of unit vectors, so a positive J favours parallel spins. There are 6 couplings, out to 7.4 Å, which take in those of longer bonds. Of the couplings, 1 is too small to tell from none, and taken as none. The fit misses the energies by 0.04 meV per spin, where those energies span 8.3 meV per spin.", "All of one atom's couplings add up to: V +11.0 meV.", "In the model this order is stable against every small turn, so no spiral, canting or other order lies lower.", "The magnons are from linear spin-wave theory without anisotropy. Their stiffness is the geometric mean of three principal values that run from 45 to 95 meV Å².", "The remaining notes are on the crystal's structure and ground state.", "Another structure of this formula, one from Alexandria in space group C2/m, lies 23 meV per atom below the crystal."]}, "run_times": {"this_property": ["r²SCAN+U single point, 6 runs (12 atoms, spin-polarised): from 17 s (140 k-points) to 21 s (144 k-points) on 4 vCPUs (AMD EPYC), summing to 2.0 min.", "r²SCAN+U single point, 12 runs (spin-polarised): from 13 s (12 atoms, 160 k-points) to 63 s (24 atoms, 80 k-points) on 16 vCPUs, summing to 4.7 min.", "UppASD, classical Heisenberg Monte Carlo temperature scan with the model's ground state and spin waves (1 spin and 8 couplings per cell, supercells of some thousands of spins): 23 s on 16 vCPUs (AMD EPYC).", "Together these used 88 vCPU-minutes."]}}